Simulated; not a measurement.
{"formula": "C7H5KO5S", "space_group": "P-1", "property": "electric field gradients and quadrupole couplings", "method": {"name": "r²SCAN+rVV10", "program": "dft", "known_error": "In our tests on 74 crystals, 83 quadrupole couplings of various elements lay typically 10% from the measured ones, and within 25% four times in five, though small ones can be far off."}, "notes": ["The gradients are for atoms at rest. Vzz is the tensor's principal value of largest size. A coupling is the size of eQVzz/h, for the isotope's tabulated quadrupole moment Q (Stone, IAEA, INDC(NDS)-0833, 2021). A site's number counts its element's sites in the structure's order.", "Our tests had no ²H. Where water or a CH₃, NH₃ or NH₄ group turns, a measured coupling is an average, and can be far smaller.", "The remaining notes are on the crystal's structure and ground state.", "The gap in r²SCAN+rVV10 is typically 20 to 30% too narrow, by our tests."], "caution": "Some of these results are doubtful; see the notes after them.", "structure": {"cell": {"a": 6.224, "b": 7.496, "c": 9.819, "alpha": 107.57, "beta": 99.72, "gamma": 101.67}, "sites": [["K", "2i", 0.2001, 0.2692, 0.0564], ["H", "2i", -0.0115, 0.8566, 0.2829], ["H", "2i", 0.0734, 0.1996, 0.487], ["H", "2i", 0.2921, 0.6282, 0.8605], ["H", "2i", 0.375, 0.2798, 0.6434], ["H", "2i", 0.4321, 0.323, 0.4095], ["C", "2i", 0.0769, 0.7811, 0.4755], ["C", "2i", 0.1112, 0.8107, 0.3475], ["C", "2i", 0.1835, 0.6946, 0.6946], ["C", "2i", 0.2378, 0.7292, 0.562], ["C", "2i", 0.3091, 0.7856, 0.3054], ["C", "2i", 0.4384, 0.7105, 0.5214], ["C", "2i", 0.4723, 0.7366, 0.3917], ["O", "2i", 0.0055, 0.706, 0.7277], ["O", "2i", 0.2277, 0.9513, 0.1139], ["O", "2i", 0.2614, 0.6219, 0.0244], ["O", "2i", 0.342, 0.6433, 0.772], ["O", "2i", 0.4004, 0.1137, 0.8384], ["S", "2i", 0.3564, 0.8177, 0.1399]], "relaxed_in": "r²SCAN+rVV10", "starting_structure": "a measured one from the Crystallography Open Database"}, "values": {"sites": {"K": {"Vzz_1e21_V_per_m2": 2.04, "asymmetry": 0.04, "Vzz_axis": "at 79° to its shortest bond (to O)", "isotope": "39K", "quadrupole_coupling_size_MHz": 2.97, "highest_NQR_line_MHz": 1.48}, "H1": {"Vzz_1e21_V_per_m2": 2.79, "asymmetry": 0.06, "isotope": "2H", "quadrupole_coupling_size_MHz": 0.193, "highest_NQR_line_MHz": 0.148}, "H2": {"Vzz_1e21_V_per_m2": 2.88, "asymmetry": 0.04, "isotope": "2H", "quadrupole_coupling_size_MHz": 0.199, "highest_NQR_line_MHz": 0.151}, "H3": {"Vzz_1e21_V_per_m2": 2.7, "asymmetry": 0.12, "isotope": "2H", "quadrupole_coupling_size_MHz": 0.186, "highest_NQR_line_MHz": 0.146}, "H4": {"Vzz_1e21_V_per_m2": 2.89, "asymmetry": 0.07, "isotope": "2H", "quadrupole_coupling_size_MHz": 0.2, "highest_NQR_line_MHz": 0.153}, "H5": {"Vzz_1e21_V_per_m2": 2.83, "asymmetry": 0.05, "isotope": "2H", "quadrupole_coupling_size_MHz": 0.195, "highest_NQR_line_MHz": 0.149}, "C1": {"Vzz_1e21_V_per_m2": 3.34, "asymmetry": 0.05}, "C2": {"Vzz_1e21_V_per_m2": 2.99, "asymmetry": 0.18}, "C3": {"Vzz_1e21_V_per_m2": 3.58, "asymmetry": 0.94}, "C4": {"Vzz_1e21_V_per_m2": 2.37, "asymmetry": 0.61}, "C5": {"Vzz_1e21_V_per_m2": -2.29, "asymmetry": 0.74}, "C6": {"Vzz_1e21_V_per_m2": 3.36, "asymmetry": 0.07}, "C7": {"Vzz_1e21_V_per_m2": 3.01, "asymmetry": 0.15}, "O1": {"Vzz_1e21_V_per_m2": -14.4, "asymmetry": 0.13, "isotope": "17O", "quadrupole_coupling_size_MHz": 8.94, "highest_NQR_line_MHz": 2.67}, "O2": {"Vzz_1e21_V_per_m2": 12.0, "asymmetry": 0.1, "isotope": "17O", "quadrupole_coupling_size_MHz": 7.45, "highest_NQR_line_MHz": 2.23}, "O3": {"Vzz_1e21_V_per_m2": 12.5, "asymmetry": 0.3, "isotope": "17O", "quadrupole_coupling_size_MHz": 7.71, "highest_NQR_line_MHz": 2.27}, "O4": {"Vzz_1e21_V_per_m2": 12.8, "asymmetry": 0.36, "isotope": "17O", "quadrupole_coupling_size_MHz": 7.94, "highest_NQR_line_MHz": 2.32}, "O5": {"Vzz_1e21_V_per_m2": 12.0, "asymmetry": 0.14, "isotope": "17O", "quadrupole_coupling_size_MHz": 7.41, "highest_NQR_line_MHz": 2.21}, "S": {"Vzz_1e21_V_per_m2": 1.79, "asymmetry": 0.15, "isotope": "33S", "quadrupole_coupling_size_MHz": 3.01, "highest_NQR_line_MHz": 1.51}}}, "ground_state": {"method": "r²SCAN+rVV10", "program": "dft", "energy_above_hull_meV_per_atom": 168, "magnetic_order": "none"}, "notes_on_the_results": {"notes": ["Where the asymmetry is near 1, Vzz's sign and axis say little.", "The remaining notes are on the crystal's structure and ground state.", "Its volume ends 5% smaller than in the measured structure from which it began."]}, "run_times": {"this_property": ["r²SCAN+rVV10 single point with electric field gradients (38 atoms, 120 k-points): 22 s on 16 vCPUs (AMD EPYC)."]}}